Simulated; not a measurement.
{"formula": "La2InGe2", "space_group": "P4/mbm", "property": "electric field gradients and quadrupole couplings", "method": {"name": "r²SCAN", "program": "dft", "known_error": "In our tests on 74 crystals, 83 quadrupole couplings of various elements lay typically 10% from the measured ones, and within 25% four times in five, though small ones can be far off."}, "notes": ["The gradients are for atoms at rest. Vzz is the tensor's principal value of largest size. A coupling is the size of eQVzz/h, for the isotope's tabulated quadrupole moment Q (Stone, IAEA, INDC(NDS)-0833, 2021).", "Spin–orbit coupling is left out, which can move the gradients at and beside In. In our tests it moved some heavy elements' by next to nothing, and Bi's in Bi₂Se₃ by over half."], "caution": "Some of these results are doubtful; see the notes after them.", "values": {"sites": {"La": {"Vzz_1e21_V_per_m2": 9.53, "asymmetry": 0.35, "isotope": "139La", "quadrupole_coupling_size_MHz": 47.4, "highest_NQR_line_MHz": 10.0}, "In": {"Vzz_1e21_V_per_m2": -9.55, "asymmetry": 0.0, "Vzz_axis": "along c", "isotope": "115In", "quadrupole_coupling_size_MHz": 178, "highest_NQR_line_MHz": 29.7}, "Ge": {"Vzz_1e21_V_per_m2": -11.5, "asymmetry": 0.1, "isotope": "73Ge", "quadrupole_coupling_size_MHz": 54.5, "highest_NQR_line_MHz": 9.08}}}, "structure": {"cell": {"a": 7.729, "c": 4.446}, "sites": [["La", "4g", 0.1809, 0.6809, 0], ["In", "2b", 0, 0, 0.5], ["Ge", "4h", 0.3848, 0.8848, 0.5]], "relaxed_in": "r²SCAN", "starting_structure": "a calculated one from the Materials Project"}, "ground_state": {"method": "r²SCAN", "program": "dft", "energy_above_hull_meV_per_atom": 0, "magnetic_order": "none"}, "notes_on_the_results": {"notes": ["By Löwdin's projections, In's p orbital along the axis of Vzz holds 0.80 electrons, and the two across it 0.58 each on average. These counts move charge from anions to cations, so they compare only between sites with like neighbours, and to about 0.03 electron. They can explain a change of tens of percent in a gradient, but no smaller one.", "At La and Ge, a coarser mesh of k-points may change the gradient by up to a quarter, or by 0.04 × 10²¹ V/m² where it is small.", "The remaining notes are on the crystal's structure and ground state.", "Learned potentials relaxed some other structures of this formula and put them higher, and DFT didn't calculate them, so one may still be lower."]}, "run_times": {"this_property": ["r²SCAN single point with electric field gradients (10 atoms, 1,458 k-points): 16 s on 16 vCPUs (AMD EPYC).", "r²SCAN single point with electric field gradients (10 atoms, 686 k-points): 15 s on 4 vCPUs (AMD EPYC).", "r²SCAN single point (10 atoms, 350 k-points): 23 s on 4 vCPUs (AMD EPYC).", "Together these used 6.8 vCPU-minutes."]}}